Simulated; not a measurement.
{"formula": "Y5Rh", "space_group": "C2/m", "property": "relaxed structure and formation energy", "method": {"name": "r²SCAN", "program": "dft", "known_error": "On alloys and other crystals with few anions or none in our tests, it missed measured formation enthalpies by 0.05 eV per atom and volumes by 1.5% on average. Its competing phases and elements may have used any of our builds. Put on one zero, their energies agreed within 0.13 meV per atom in nine of ten, but about one magnetic run in fifty ended in another state."}, "notes": ["A learned potential took the relaxation's first steps, and DFT finished it. No distortion of lower symmetry was looked for, except any that an order of spins or orbitals brings, so the crystal may be unstable against one.", "The hull is built from a list of measured and predicted phases of these elements, in the same method. Most of those were relaxed by a learned potential and then loosely by DFT, which in a few left the potential's cell as it was.", "In our tests the cohesive energies of 22 transition metals missed by 0.4 eV per atom on average, and a compound carries its elements' errors in proportion.", "The states at the Fermi level are averaged over about 0.1 eV.", "A label such as Y1 counts that element's sites, in the structure's order.", "The formation energy is relative to hcp Y (ferromagnetic in r²SCAN, unlike the real metal; the moments lower that metal by about 40 meV per Y atom) and fcc Rh.", "Our list of phases has no other structure of this formula, so none was compared.", "r²SCAN can give a metal moments that are too large, or that the real one lacks, and can choose the wrong order."], "values": {"formation_energy_eV_per_atom": -0.261, "energy_above_hull_meV_per_atom": 86, "cohesive_energy_eV_per_atom": 4.6, "band_gap_eV": 0.0, "states_at_fermi_level_per_eV_per_atom": 0.77, "unenhanced_sommerfeld_coefficient_mJ_per_K2_per_mol_of_atoms": 1.82, "density_g_per_cm3": 5.22, "volume_Å3_per_atom": 29.04, "magnetic_order": "antiferromagnetic", "kind_of_order_is_decided_in_this_method": true, "net_moment_μB_per_formula_unit": 0.0, "dimensions_of_bonding": 3, "is_polar": false, "nearest_neighbours_Å": {"Y–Rh": 2.83, "Y–Y": 3.36}, "neighbours": {"Y1": "12 Y at 3.51 to 3.75 Å", "Y2": "2 Rh at 3.15 Å and 11 Y at 3.36 to 3.79 Å", "Y3": "2 Rh at 2.83 Å (80° apart) and 10 Y at 3.36 to 3.77 Å", "Rh": "8 Y (4 at 2.83 and 4 at 3.15 Å) [cube]"}, "shortest_distances_of_other_pairs_Å": {"Rh–Rh": 3.62}, "lowest_mixture_of_other_formulas": [{"formula": "Y3Rh", "space_group": "Pnma", "share_of_atoms": 0.667, "formation_energy_eV_per_atom": -0.52, "structure_is_from": "the Materials Project"}, {"formula": "Y", "share_of_atoms": 0.333}], "energy_above_that_mixture_meV_per_atom": 86}, "structure": {"cell": {"a": 12.206, "b": 3.623, "c": 8.493, "beta": 111.86}, "sites": [["Y", "2a", 0, 0, 0], ["Y", "4i", 0.3306, 0, 0.2074], ["Y", "4i", 0.3718, 0, 0.6213], ["Rh", "2c", 0, 0, 0.5]], "relaxed_in": "r²SCAN", "before_relaxation": {"source": "a calculated one from the Alexandria database", "space_group": "C2/m", "cell": {"a": 12.044, "b": 3.645, "c": 8.34, "beta": 110.57}, "sites": [["Y", "2a", 0, 0, 0], ["Y", "4i", 0.3296, 0, 0.2017], ["Y", "4i", 0.3699, 0, 0.6252], ["Rh", "2c", 0, 0, 0.5]]}}, "run_times": {"relaxation_and_ground_state": ["The learned potential PET-MAD, first guess at the structure, which DFT may not use (6 atoms): 16 s on 4 vCPUs (AMD EPYC).", "r²SCAN single point, 2 runs (6 atoms): 12 s (288 k-points, light settings) and 23 s (60 k-points, spin-polarised) on 4 vCPUs (AMD EPYC).", "r²SCAN single point, 17 runs (spin-polarised): from 15 s (6 atoms, 288 k-points, light settings) to 46 s (12 atoms, 144 k-points, light settings) on 16 vCPUs (AMD EPYC), summing to 7.8 min.", "r²SCAN relaxation, 4 runs (spin-polarised): from 31 s (6 atoms, 240 k-points, 5 steps) to 60 s (6 atoms, 576 k-points, 6 steps) on 16 vCPUs (AMD EPYC), summing to 3.1 min.", "r²SCAN single point with band energies (12 atoms, 288 k-points, bands at 204 k-points, spin-polarised): 51 s on 16 vCPUs (AMD EPYC).", "Together these used 3.2 vCPU-hours."]}}